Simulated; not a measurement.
{"formula": "C14H28Li4O20", "space_group": "P-1", "property": "spin–orbit splittings at the band edges", "method": {"name": "r²SCAN with spin–orbit coupling", "program": "dft", "known_error": "In our tests on 11 semiconductors with no atom heavier than tellurium, r²SCAN's split-off energies were typically 5% under the measured ones (in Carrier and Wei, arXiv:cond-mat/0403409), while its gaps are usually too narrow, and its spin splittings have had only one test against measurement (Sakano et al., arXiv:1205.3005)."}, "notes": ["The bands, and so the gap, were made self-consistent with spin–orbit coupling, with no atom moved.", "The crystal has an inversion, which with time reversal keeps every level twofold, so no band's spins are split.", "Coordinates of k are in the reciprocal axes of the conventional cell.", "The remaining notes are on the crystal's structure and ground state.", "The gap in r²SCAN+rVV10 is typically 20 to 30% too narrow, by our tests."], "values": {"r²SCAN_gap_without_the_coupling_eV": 3.02, "r²SCAN_gap_with_the_coupling_eV": 3.03, "valence_top_at": "zone-boundary point k = (0, 0, 0.5)", "conduction_bottom_at": "near k = (0.5, 0.02, −0.04)", "valence_spin_splitting_meV": 0, "valence_spin_splitting_coefficient_α_eV_Å": 0, "conduction_spin_splitting_meV": 0, "conduction_spin_splitting_coefficient_α_eV_Å": 0}, "structure": {"cell": {"a": 6.863, "b": 9.447, "c": 9.768, "alpha": 65.63, "beta": 84.7, "gamma": 82.44}, "sites": [["Li", "2i", 0.1155, 0.2393, 0.0496], ["Li", "2i", 0.2689, 0.0046, 0.3571], ["H", "2i", 0.0387, 0.9545, 0.2115], ["H", "2i", 0.1345, 0.1672, 0.5834], ["H", "2i", 0.1677, 0.5531, 0.0555], ["H", "2i", 0.204, 0.6585, 0.8882], ["H", "2i", 0.2107, 0.2591, 0.7819], ["H", "2i", 0.2403, 0.9522, 0.1184], ["H", "2i", 0.245, 0.4125, 0.8028], ["H", "2i", 0.2796, 0.0658, 0.7054], ["H", "2i", 0.307, 0.769, 0.0271], ["H", "2i", 0.4065, 0.5156, 0.237], ["H", "2i", 0.447, 0.6846, 0.3693], ["H", "2i", 0.4166, 0.8756, 0.6731], ["H", "2i", 0.5077, 0.794, 0.078], ["H", "2i", 0.5435, 0.1182, 0.169], ["C", "2i", 0.013, 0.5469, 0.5396], ["C", "2i", 0.1374, 0.4404, 0.3542], ["C", "2i", 0.1521, 0.316, 0.2952], ["C", "2i", 0.1859, 0.6261, 0.5069], ["C", "2i", 0.2508, 0.6957, 0.6056], ["C", "2i", 0.2937, 0.5287, 0.3174], ["C", "2i", 0.3172, 0.6226, 0.3928], ["O", "2i", 0.1303, 0.1795, 0.3913], ["O", "2i", 0.1571, 0.0107, 0.1696], ["O", "2i", 0.1576, 0.6647, 0.985], ["O", "2i", 0.1584, 0.1396, 0.6896], ["O", "2i", 0.1958, 0.3526, 0.1574], ["O", "2i", 0.2537, 0.297, 0.8528], ["O", "2i", 0.2491, 0.6094, 0.7448], ["O", "2i", 0.3155, 0.827, 0.5467], ["O", "2i", 0.3884, 0.8495, 0.024], ["O", "2i", 0.472, 0.9347, 0.7213]], "relaxed_in": "r²SCAN+rVV10", "starting_structure": "a measured one from the Crystallography Open Database"}, "ground_state": {"method": "r²SCAN+rVV10", "program": "dft", "energy_above_hull_meV_per_atom": 72, "magnetic_order": "none"}, "notes_on_the_results": {"notes": ["Without the coupling, neither edge is a threefold level that lies clear of the other bands, so no split-off energy is given.", "The remaining notes are on the crystal's structure and ground state.", "Its volume ends 6% smaller than in the measured structure from which it began. The calculation leaves out thermal and zero-point expansion."]}, "run_times": {"this_property": ["r²SCAN single point, 2 runs (66 atoms): 12 s (24 k-points) and 32 s (72 k-points) on 16 vCPUs (AMD EPYC).", "r²SCAN single point with band energies, 2 runs (66 atoms, 24 k-points): 15 s (bands at 29 k-points) and 32 s (bands at 78 k-points) on 16 vCPUs (AMD EPYC).", "r²SCAN+SOC single point with band energies (66 atoms, 24 k-points, with a search for the band edges over many further k-points): 71 s on 16 vCPUs (AMD EPYC).", "Together these used 43 vCPU-minutes."]}}